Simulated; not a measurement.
{"formula": "CaAgAs", "space_group": "P4/nmm", "property": "refractive index and optical absorption", "method": {"name": "r²SCAN by independent particles, moved to HSE06's gap, without excitons, local fields, phonons or spin–orbit coupling", "program": "dft", "known_error": "In our tests on 54 crystals with direct gaps over 1.2 eV, it missed the refractive index measured below the gap by 3% on average, while Abbe numbers were about a quarter too high, and absorption near the edge was often only half the measured."}, "notes": ["The onsets share the error of HSE06's gap. In our tests on 80 compounds of Cu or Ag, HSE06 missed the measured gap by 0.35 eV on average, and was usually too narrow."], "caution": "Some of these results are doubtful; see the notes after them.", "structure": {"origin_choice": 2, "cell": {"a": 4.26, "c": 7.242}, "sites": [["Ca", "2c", 0.25, 0.25, 0.3286], ["Ag", "2a", 0.75, 0.25, 0], ["As", "2c", 0.25, 0.25, 0.7445]], "relaxed_in": "r²SCAN", "starting_structure": "a calculated one from the Alexandria database"}, "values": {"refractive_index_at_long_wavelengths": 3.62, "electronic_permittivity": 13.1, "refractive_index_at_589_nm": 3.92, "refractive_index_at_589_nm_by_polarisation": {"across c": 3.57, "along c": 4.55}, "birefringence_at_long_wavelengths": 0.134, "birefringence_at_589_nm": 0.986, "abbe_number": null, "onset_of_direct_absorption_at_1_per_μm_eV": 0.4, "onset_above_band_gap_eV": 0.05, "onset_of_direct_absorption_at_10_per_μm_eV": 2.01, "direct_absorption_at_589_nm_per_μm": 11, "efficiency_of_an_ideal_solar_cell_0.5_μm_thick_by_direct_absorption_percent": 6.9}, "ground_state": {"method": "r²SCAN", "program": "dft", "energy_above_hull_meV_per_atom": 51, "magnetic_order": "none"}, "notes_on_the_results": {"notes": ["Every transition is moved up by 0.19 eV, which makes the least direct gap 0.35 eV, as in HSE06. That is also its band gap.", "The transition across r²SCAN's least direct gap, at Γ, is allowed: its Kane energy 2|p|²/m is 3.55 eV, as a mean over polarisations (5.3 across c and 0.00 along c). That is summed over the 2 transitions within about 0.03 eV of the lowest.", "Some polarisation reaches 1 per μm at 0.37 eV, and at 1.16 eV all of them do, a spread of 0.78 eV. By axis, it is first reached at 0.37 eV across c and 1.16 eV along c.", "Up to 7 eV, the mean ε₂, smoothed by 0.1 eV, has a peak of 23 at 2.9 eV.", "Light of 589 nm lies above the direct gap, so the index there is the real part of a complex one, which we haven't tested and which can change fast with the wavelength. The mean index rises by 0.8938 from 656 to 486 nm, for an Abbe number of 3.3, which doesn't count, since the crystal absorbs at or near those wavelengths.", "Sunlight (AM1.5G) offers 67.7 mA/cm² above the band gap of 0.35 eV, of which a film 500 nm thick on a mirror, with no reflection at its front, absorbs 64.1. With only the radiative loss of a perfect absorber with that gap, a film's efficiency would be 6.9%. That is as uncertain as the absorption near the edge.", "The shift exceeds the gap that it corrects, so the strength of the absorption near the edge is uncertain.", "Spin–orbit coupling, which is left out, narrows the least direct gap by 0.08 eV, and may move the onsets by as much.", "The remaining notes are on the crystal's structure and ground state.", "The crystal lies 51 meV per atom above another structure of this formula, a measured one (COD 7209305) in space group P-62m.", "In r²SCAN, a gap as narrow as this crystal's is often half the real one, or less."]}, "run_times": {"this_property": ["HSE06 single point with band energies, 4 runs (6 atoms, 128 k-points): from 12 s (bands at 1 k-point) to 18 s (bands at 3 k-points) on 16 vCPUs (AMD EPYC), summing to 61 s.", "r²SCAN single point with independent-particle optics (6 atoms, 256 k-points, 80 bands, k·p interpolation between the k-points): 24 s on 4 vCPUs (AMD EPYC).", "r²SCAN single point with independent-particle optics (6 atoms, 256 k-points, 1 k-point for the optics, 19 empty bands): 7 s on 4 vCPUs (AMD EPYC).", "Together these used 18 vCPU-minutes."]}}